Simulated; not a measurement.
{"formula": "In5Bi2", "space_group": "C2/m", "property": "relaxed structure and formation energy", "method": {"name": "r²SCAN+rVV10", "program": "dft", "known_error": "On compounds with a large volume per atom in our tests, it missed measured formation enthalpies by 0.06 eV per atom and volumes by 1.7% on average. Its competing phases and elements may have used any of our builds. Put on one zero, their energies agreed within 0.13 meV per atom in nine of ten, but about one magnetic run in fifty ended in another state."}, "notes": ["DFT took every step of the relaxation. No distortion of lower symmetry was looked for, except any that an order of spins or orbitals brings, so the crystal may be unstable against one.", "The values with spin–orbit coupling rest on a further run, with no atom moved. All the others leave it out.", "The hull is built from a list of measured and predicted phases of these elements, in the same method. Most of those were relaxed by a learned potential and then loosely by DFT, which in a few left the potential's cell as it was.", "Without spin–orbit coupling, which lowers free atoms of Tl, Pb, Bi and Po, the cohesive energy is too high.", "The states at the Fermi level are averaged over about 0.1 eV.", "A label such as In1 counts that element's sites, in the structure's order.", "The formation energy is relative to fcc In and rhombohedral Bi."], "caution": "Some of these results are doubtful; see the notes after them.", "values": {"formation_energy_eV_per_atom": 0.04, "energy_above_hull_meV_per_atom": 63, "cohesive_energy_eV_per_atom": 2.58, "band_gap_eV": 0.0, "states_at_fermi_level_per_eV_per_atom": 0.49, "unenhanced_sommerfeld_coefficient_mJ_per_K2_per_mol_of_atoms": 1.16, "density_g_per_cm3": 8.36, "volume_Å3_per_atom": 28.16, "magnetic_order": "none", "formation_energy_with_spin_orbit_eV_per_atom": 0.035, "band_gap_with_spin_orbit_eV": 0.0, "states_at_fermi_level_with_spin_orbit_per_eV_per_atom": 0.48, "dimensions_of_bonding": 3, "is_polar": false, "nearest_neighbours_Å": {"In–In": 3.07, "In–Bi": 3.11}, "neighbours": {"In1": "8 In at 3.21 to 3.49 Å and 4 Bi (2 at 3.47 and 2 at 3.72 Å) [cuboctahedron]", "In2": "5 Bi at 3.20 to 3.46 Å and 6 In (2 at 3.21, 2 at 3.47 and 2 at 3.49 Å)", "In3": "5 In (1 at 3.14, 2 at 3.22 and 2 at 3.29 Å) and 4 Bi (1 at 3.18, 2 at 3.42 and 1 at 3.43 Å)", "In4": "7 In at 3.07 to 3.73 Å and 4 Bi at 3.11 to 3.52 Å", "Bi1": "10 In at 3.20 to 3.52 Å and 1 Bi at 3.49 Å", "Bi2": "11 In at 3.11 to 3.72 Å"}, "lowest_mixture_of_other_formulas": [{"formula": "InBi", "space_group": "F-43m", "share_of_atoms": 0.571, "formation_energy_eV_per_atom": -0.04, "structure_is_from": "the Materials Project"}, {"formula": "In", "share_of_atoms": 0.429}], "energy_above_that_mixture_meV_per_atom": 63, "lower_form_from_a_second_start": {"space_group": "C2/m", "cell": {"a": 12.802, "b": 6.621, "c": 10.477, "beta": 117.09}, "sites": [["In", "4g", 0, 0.243, 0], ["In", "4i", 0.1376, 0, 0.8625], ["In", "4i", 0.407, 0, 0.5539], ["In", "8j", 0.2224, 0.2592, 0.2779], ["Bi", "4i", 0.0946, 0, 0.4338], ["Bi", "4i", 0.3669, 0, 0.1484]]}}, "structure": {"cell": {"a": 16.36, "b": 6.802, "c": 7.671, "beta": 112.56}, "sites": [["In", "4g", 0, 0.2568, 0], ["In", "4i", 0.13, 0, 0.8661], ["In", "4i", 0.4364, 0, 0.6101], ["In", "8j", 0.2146, 0.2744, 0.2776], ["Bi", "4i", 0.0874, 0, 0.423], ["Bi", "4i", 0.3379, 0, 0.1626]], "relaxed_in": "r²SCAN+rVV10", "before_relaxation": {"source": "a calculated one, made by putting other elements into a structure from the Materials Project or the Crystallography Open Database and relaxing it with the learned potential PET-OMat", "space_group": "C2/m", "cell": {"a": 16.841, "b": 6.687, "c": 8.255, "beta": 116.54}, "sites": [["In", "4g", 0, 0.2475, 0], ["In", "4i", 0.1429, 0, 0.8698], ["In", "4i", 0.4204, 0, 0.5832], ["In", "8j", 0.2222, 0.2518, 0.2814], ["Bi", "4i", 0.0729, 0, 0.4232], ["Bi", "4i", 0.3623, 0, 0.1452]]}}, "notes_on_the_results": {"notes": ["The crystal's relaxation moved far from the starting structure.", "Started from a learned potential's guess instead, DFT relaxes the crystal into another form, with space group C2/m and 28.24 Å³ per atom, which is 24 meV per atom lower, and which the energy above the hull doesn't count.", "Neighbours in that form: In1 has 6 In at 3.01 to 3.40 Å and 2 Bi at 3.26 Å. In2 has 4 Bi (1 at 3.10, 1 at 3.17 and 2 at 3.31 Å) and 4 In (2 at 3.17 and 2 at 3.21 Å). In3 has 5 In (1 at 3.06, 2 at 3.27 and 2 at 3.32 Å) and 4 Bi (1 at 3.14, 2 at 3.31 and 1 at 3.60 Å). In4 has 6 In at 3.01 to 3.43 Å and 3 Bi (1 at 3.24 and 2 at 3.27 Å). Bi1 has 8 In at 3.17 to 3.60 Å and 1 Bi at 3.29 Å. Bi2 has 8 In at 3.10 to 3.31 Å [hexagonal bipyramid].", "The other values and the later notes are of the crystal, and not of that form.", "The InBi in the mixture lies 13 meV per atom below a measured form, which is in space group P4/nmm (COD 9008957).", "Another structure of this formula, one from Alexandria in space group C2/m too, is level with the crystal, and has nearly the same volume.", "No lower state came from starting with parallel or opposed spins."]}, "run_times": {"relaxation_and_ground_state": ["The learned potential PET-MAD, first guess at the structure, which DFT may not use (14 atoms): 17 s on 4 vCPUs (Intel Xeon).", "r²SCAN+rVV10 single point, 17 runs: from 10 s (14 atoms, 100 k-points, light settings) to 3.7 min (14 atoms, 100 k-points, spin-polarised, light settings) on 4 vCPUs, summing to 16 min.", "r²SCAN+rVV10 single point, 6 runs (spin-polarised): from 6 s (14 atoms, 30 k-points) to 23 s (28 atoms, 60 k-points, light settings) on 16 vCPUs (AMD EPYC), summing to 72 s.", "r²SCAN+rVV10 relaxation, 3 runs (14 atoms, 120 k-points): from 2.2 min (13 steps) to 3.0 min (15 steps) on 4 vCPUs, summing to 7.5 min.", "r²SCAN+rVV10 relaxation, 2 runs (14 atoms): 5 s (108 k-points, 5 steps) and 6 s (240 k-points, 9 steps) on one H100 GPU.", "r²SCAN+rVV10 relaxation, 2 runs (14 atoms): 16 s (48 k-points, 9 steps) and 40 s (240 k-points, 8 steps) on 16 vCPUs (AMD EPYC).", "r²SCAN+rVV10 single point with band energies (14 atoms, 120 k-points, bands at 172 k-points): 40 s on 4 vCPUs (Intel Xeon 6975P-C).", "r²SCAN+rVV10 single point with density of states (14 atoms, 48 k-points, 384-point k-mesh for the density of states): 26 s on 4 vCPUs (Intel Xeon 6975P-C).", "r²SCAN+rVV10+SOC single point with density of states (14 atoms, 48 k-points, 384-point k-mesh for the density of states): 49 s on 16 vCPUs (AMD EPYC).", "Together these used 2.4 vCPU-hours and 10 s of an H100."]}}